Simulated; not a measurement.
{"formula": "Sc4CuC2S", "space_group": "P-6m2", "property": "plasma frequency and Fermi velocity", "method": {"name": "r²SCAN", "program": "The DFT code and BoltzTraP2 26.3.1", "known_error": "In our tests on 28 metals, its plasma frequencies missed the measured ones by 13% in the median and were mostly too high, most of all in the magnets Fe and FeSn, at 1.7 and 2.6 times the measured."}, "notes": ["BoltzTraP2 interpolated the bands from 160 irreducible k-points. The sums over the Fermi surface are at 300 K, without spin–orbit coupling. The plasma frequency is Drude's, unscreened. All electrons are taken to have one mean free path λ, which isn't calculated. Correlations that make electrons heavier are left out."], "values": {"plasma_frequency_eV": 2.34, "rms_fermi_velocity_1e5_m_per_s": 2.89, "resistivity_times_mean_free_path_1e-16_ohm_m2": 27.3, "lowest_plasma_frequency_eV": 1.02, "highest_plasma_frequency_eV": 2.77, "resistivity_times_mean_free_path_along_best_axis_1e-16_ohm_m2": 19.8, "resistivity_times_mean_free_path_along_worst_axis_1e-16_ohm_m2": 112}, "structure": {"cell": {"a": 3.423, "c": 12.278}, "sites": [["Sc", "2g", 0, 0, 0.3573], ["Sc", "2h", "1/3", "2/3", 0.1602], ["Cu", "1a", 0, 0, 0], ["C", "2i", "2/3", "1/3", 0.2557], ["S", "1d", "1/3", "2/3", 0.5]], "relaxed_in": "r²SCAN", "starting_structure": "a calculated one from the Open Quantum Materials Database"}, "ground_state": {"method": "r²SCAN", "program": "dft", "energy_above_hull_meV_per_atom": 95, "magnetic_order": "none"}, "notes_on_the_results": {"notes": ["The plasma frequency is 2.77 eV in the ab plane and 1.02 along c, with a root mean square of 2.34. On their own k-mesh, these sums have 0.39 states per eV and atom at the Fermi level.", "The resistivity times λ is 19.8 × 10⁻¹⁶ Ω m² in the ab plane and 112 along c, with a harmonic mean of 27.3."]}, "run_times": {"this_property": ["r²SCAN single point with band energies, 2 runs (8 atoms, 576 k-points): 28 s (bands at 72 k-points) and 32 s (bands at 160 k-points) on 4 vCPUs (Intel Xeon).", "r²SCAN single point with band energies (8 atoms, 576 k-points, bands at 320 k-points): 11 s on 16 vCPUs (Intel Xeon).", "BoltzTraP2, band interpolation and Boltzmann transport, 2 runs (8 atoms, 3 bands): 4 s (72 irreducible k-points) and 4 s (160 irreducible k-points) on 4 vCPUs (AMD EPYC).", "Together these used 7.5 vCPU-minutes."]}}